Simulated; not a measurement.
{"formula": "Mg3MoPt12", "space_group": "P4/mmm", "property": "relaxed structure and formation energy", "method": {"name": "r²SCAN", "program": "our DFT code", "known_error": "On alloys and other crystals with few anions or none in our tests, it missed measured formation enthalpies by 0.05 eV per atom and volumes by 1.5% on average. Its competing phases and elements may have used any of our builds. Put on one zero, their energies agreed within 0.13 meV per atom in nine of ten, but about one magnetic run in fifty ended in another state."}, "notes": ["A learned potential took the relaxation's first steps, and DFT finished it. No distortion of lower symmetry was looked for, except any that an order of spins or orbitals brings, so the crystal may be unstable against one.", "The values with spin–orbit coupling rest on a further run, with no atom moved and the spins started along c. All the others leave it out. In our tests on six compounds, our DFT code and VASP differed by 0.01 eV per atom on average in the coupling's effect on the formation energy.", "The hull is built from a list of measured and predicted phases of these elements, in the same method. Most of those were relaxed by a learned potential and then loosely by DFT, which in a few left the potential's cell as it was.", "In our tests the cohesive energies of 22 transition metals missed by 0.4 eV per atom on average, and a compound carries its elements' errors in proportion.", "The states at the Fermi level are averaged over about 0.1 eV.", "A label such as Mg1 counts that element's sites, in the structure's order.", "The formation energy is relative to hcp Mg, bcc Mo and fcc Pt.", "Our list of phases has no other structure of this formula, so none was compared."], "caution": "Some of these results are doubtful; see the notes after them.", "values": {"formation_energy_eV_per_atom": -0.556, "energy_above_hull_meV_per_atom": 2, "cohesive_energy_eV_per_atom": 5.49, "band_gap_eV": 0.0, "states_at_fermi_level_per_eV_per_atom": 0.8, "unenhanced_sommerfeld_coefficient_mJ_per_K2_per_mol_of_atoms": 1.88, "density_g_per_cm3": 17.17, "volume_Å3_per_atom": 15.17, "magnetic_order": "antiferromagnetic", "kind_of_order_is_decided_in_this_method": false, "net_moment_μB_per_formula_unit": 0.0, "formation_energy_with_spin_orbit_eV_per_atom": -0.531, "band_gap_with_spin_orbit_eV": 0.0, "states_at_fermi_level_with_spin_orbit_per_eV_per_atom": 0.8, "dimensions_of_bonding": 3, "is_polar": false, "nearest_neighbours_Å": {"Mg–Pt": 2.75, "Mo–Pt": 2.75, "Pt–Pt": 2.75}, "neighbours": {"Mg1 and Mg2": "12 Pt at 2.75 to 2.85 Å [cuboctahedron]", "Mo": "12 Pt (8 at 2.75 and 4 at 2.78 Å) [cuboctahedron]", "Pt1, Pt3 and Pt4": "8 Pt at 2.78 to 2.80 Å and 4 Mg at 2.75 to 2.78 Å [cuboctahedron]", "Pt2": "8 Pt at 2.75 Å and 4 Mo at 2.78 Å [cuboctahedron]", "Pt5": "2 Mo at 2.75 Å, 8 Pt (2 at 2.75, 4 at 2.78 and 2 at 2.80 Å) and 2 Mg at 2.85 Å [cuboctahedron]"}, "shortest_distances_of_other_pairs_Å": {"Mg–Mg": 3.89, "Mo–Mo": 3.93, "Mg–Mo": 3.99}, "lowest_mixture_of_other_formulas": [{"formula": "Mg2MoPt9", "space_group": "P4/mmm", "share_of_atoms": 0.75, "formation_energy_eV_per_atom": -0.536, "structure_is_from": "Alexandria"}, {"formula": "MgPt3", "space_group": "Pm-3m", "share_of_atoms": 0.25, "formation_energy_eV_per_atom": -0.625, "structure_is_from": "the Materials Project"}], "energy_above_that_mixture_meV_per_atom": 2}, "structure": {"cell": {"a": 3.926, "c": 15.745}, "sites": [["Mg", "1a", 0, 0, 0], ["Mg", "2g", 0, 0, 0.2468], ["Mo", "1b", 0, 0, 0.5], ["Pt", "1c", 0.5, 0.5, 0], ["Pt", "1d", 0.5, 0.5, 0.5], ["Pt", "2h", 0.5, 0.5, 0.2508], ["Pt", "4i", 0, 0.5, 0.1246], ["Pt", "4i", 0, 0.5, 0.3779]], "relaxed_in": "r²SCAN", "before_relaxation": {"source": "a calculated one from the Alexandria database", "space_group": "P4/mmm", "cell": {"a": 3.956, "c": 15.879}, "sites": [["Mg", "1a", 0, 0, 0], ["Mg", "2g", 0, 0, 0.2472], ["Mo", "1b", 0, 0, 0.5], ["Pt", "1c", 0.5, 0.5, 0], ["Pt", "1d", 0.5, 0.5, 0.5], ["Pt", "2h", 0.5, 0.5, 0.2508], ["Pt", "4i", 0, 0.5, 0.1247], ["Pt", "4i", 0, 0.5, 0.3781]]}}, "notes_on_the_results": {"notes": ["The relaxed crystal is itself among the listed phases, one from Alexandria.", "The magnetic order is undecided, since the lowest states are too close to rank with confidence. DFT often gives a metal weak moments that the real one lacks, so this one's may not be real."]}, "run_times": {"relaxation_and_ground_state": ["The learned potential PET-MAD, first guess at the structure, which DFT may not use (16 atoms): 14 s on 4 vCPUs (AMD EPYC).", "Our DFT code, r²SCAN single point, 6 runs (16 atoms): from 23 s (196 k-points, light settings) to 38 s (196 k-points, spin-polarised, light settings) on 4 vCPUs (Intel Xeon), summing to 2.8 min.", "Our DFT code, r²SCAN single point, 23 runs: from 8 s (16 atoms, 243 k-points, spin-polarised, light settings) to 3.0 min (32 atoms, 576 k-points, spin-polarised) on 16 vCPUs, summing to 15 min.", "Our DFT code, r²SCAN relaxation (16 atoms, 196 k-points, 4 steps): 8 s on 16 vCPUs (AMD EPYC).", "Our DFT code, r²SCAN single point, 2 runs (32 atoms, 128 k-points, spin-polarised, light settings): 2.4 to 2.7 min each on 16 vCPUs (Intel Xeon).", "Our DFT code, r²SCAN single point with band energies (32 atoms, 576 k-points, bands at 77 k-points, spin-polarised): 2.3 min on 16 vCPUs (AMD EPYC).", "Our DFT code, r²SCAN single point with density of states (32 atoms, 64 k-points, 512-point k-mesh for the density of states, spin-polarised): 43 s on 16 vCPUs (AMD EPYC).", "Our DFT code, r²SCAN+SOC single point with density of states (32 atoms, 64 k-points, 512-point k-mesh for the density of states): 3.6 min on 16 vCPUs (AMD EPYC).", "Together these used 7.4 vCPU-hours."]}}